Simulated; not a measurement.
{"formula": "Fr2MgF4", "space_group": "I4/mmm", "property": "spin–orbit splittings at the band edges", "method": {"name": "r²SCAN with spin–orbit coupling", "program": "dft", "known_error": "In our tests on 11 semiconductors with no atom heavier than tellurium, r²SCAN's split-off energies were typically 5% under the measured ones (in Carrier and Wei, arXiv:cond-mat/0403409), while its gaps are usually too narrow, and its spin splittings have had only one test against measurement (Sakano et al., arXiv:1205.3005)."}, "notes": ["The bands, and so the gap, were made self-consistent with spin–orbit coupling, with no atom moved.", "The crystal has an inversion, which with time reversal keeps every level twofold, so no band's spins are split.", "Coordinates of k are in the reciprocal axes of the conventional cell.", "The remaining notes are on the crystal's structure and ground state.", "Rough estimates, from structures that learned potentials relaxed, put some other structures of this formula higher, and DFT didn't calculate them.", "Nearly all the compounds of Fr from which the hull is built are copies of like elements' compounds, so a missing competing phase is likelier than usual.", "The gap of a halide in r²SCAN is typically 25 to 35% too narrow, by our tests.", "With spin–orbit coupling a gap in r²SCAN is usually too narrow, so it needn't be nearer the real one than the gap without."], "values": {"r²SCAN_gap_without_the_coupling_eV": 6.47, "r²SCAN_gap_with_the_coupling_eV": 6.23, "valence_top_at": "zone-boundary point k = (0.5, 0.5, 0)", "conduction_bottom_at": "Γ", "valence_spin_splitting_meV": 0, "valence_spin_splitting_coefficient_α_eV_Å": 0, "conduction_spin_splitting_meV": 0, "conduction_spin_splitting_coefficient_α_eV_Å": 0}, "structure": {"cell": {"a": 4.232, "c": 15.275}, "sites": [["Fr", "4e", 0, 0, 0.3502], ["Mg", "2a", 0, 0, 0], ["F", "4c", 0, 0.5, 0], ["F", "4e", 0, 0, 0.128]], "relaxed_in": "r²SCAN", "starting_structure": "a guess, made by putting other elements into another crystal's structure, with its cell estimated from like compounds, by learned potentials and a fit to DFT's volumes"}, "ground_state": {"method": "r²SCAN", "program": "dft", "energy_above_hull_meV_per_atom": 4, "magnetic_order": "none"}, "notes_on_the_results": {"notes": ["Without the coupling, the valence edge at the zone-boundary point k = (0.5, 0.5, 0) has three levels within 53 meV. With it, the second pair of levels there lies 5.8 meV lower than the first, and the third 229 meV lower. The closest fit to one threefold level has a split-off energy of 223 meV. That doesn't count as a value, since without the coupling another level lies only 19 meV beyond them, and may be among those pairs.", "Without the coupling, the conduction edge isn't a threefold level that lies clear of the other bands, so it gets no split-off energy."]}, "run_times": {"this_property": ["r²SCAN+SOC single point with band energies (7 atoms, 64 k-points, with a search for the band edges over many further k-points): 34 s on 16 vCPUs (Intel Xeon)."]}}